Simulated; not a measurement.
{"subject": "A step of wet etching: the Si–Si bond of Si(OH)₃–SiH₃, attacked in water by water, with 6 further water molecules", "context": "The cluster is a free molecule that stands for one site of silicon, with no lattice to hold it. The etchant is met in rinses and every aqueous bath. Clusters and etchants are crossed systematically, so this needn't be a workable etch, and one step's rate isn't a film's etch rate.", "cluster_smiles": "O[Si:1](O)(O)[SiH3:2]", "etchant_smiles": "[OH2:3]", "numbered_atoms": "1 is the centre, 2 leaves it, and 3 or an atom like it attacks. Protons on N, O, S and halogens are free to move, so the names are of the starting forms.", "total_charge": 0, "method": {"search": "A learned potential (OrbMol-v2), with a correction for the solvent that we fitted to DFT, searched at random for the complexes, intermediates and saddles, with protons passing directly or by way of the other molecules. It kept only paths on which the named etchant breaks the named bond, though a water may bind the centre too, and which leave the cluster's other bonds whole. So an attack by another of the molecules, on another bond or on a capping group may be faster. Most of that search ran on a quicker network that we taught to copy the potential, which then refined the lowest. All structures are closed shells, so no path by way of radicals, or of the solid's own electrons and holes, was searched.", "structures_and_vibrations": "B3LYP-D4 in PySCF, in a C-PCM continuum of water with SMD's radii (but at least 2 Å for metals), then converged the lowest candidates, followed each saddle downhill to both its ends by relaxations in short steps, and gave the vibrations, by differences of its forces. Its basis is def2-SVP on H to F, and def2-TZVP on heavier atoms without the main groups' f functions, with diffuse functions on N, chalcogens and halogens. Every structure, vibration and energy here is from DFT or beyond. ", "energies": "Final energies are single points by PySCF, in the def2-TZVPD basis with density fitting, in SMD's continuum of water at 25 °C, with SMD18's radii for Br and I and at least 2 Å for each metal. Elements past Kr have def2's scalar-relativistic core potentials, and there is no other relativity, no spin–orbit coupling and no counterpoise correction. The second continuum is C-PCM, with 1.2 times the van der Waals radii (1.32 Å for H, and at least 2.4 Å for metals) and no surface tensions. The values in a vacuum are on the same structures. There most ions with two or more negative charges don't bind their last electrons, which only the basis holds in. CCSD(T) is a composite estimate of its basis limit in a vacuum, with ωB97M-V's solvation energy added: Hartree–Fock in quadruple zeta, MP2's correlation extrapolated from triple and quadruple zeta (both by PySCF), and Psi4's DLPNO-CCSD(T) less its local MP2 in triple zeta, with its normal cut-offs, but for a tight one on pairs and looser ones on triples. The bases are jun-cc-pV(n+d)Z for H, B to F and Al to Cl, cc-pwCVnZ for the d block, and aug-cc-pwCVnZ less its highest diffuse shell for the heavier p block, with core potentials from Cu on. The d block's outer cores and the heavier p block's d shells are correlated, and other cores are frozen. On 14 small reactions of ours, the local approximation was 0.014 eV (0.6% of their mean size) from canonical CCSD(T) on average, and at most 0.04 eV (3%), and bound every complex a little too weakly.", "charges_and_bond_orders": "Charges, Wiberg's bond orders (both in intrinsic atomic orbitals) and frontier levels are ωB97M-V's in SMD. Atoms are numbered by their lines in that point's own structure, and angles are in degrees.", "free_energies": "A free energy adds to each method's energy the zero-point and thermal terms of a rigid rotor and harmonic oscillator, with Grimme's free-rotor entropy for soft modes, at 1 mol/L. Each state is the lowest arrangement that was found for it, with no symmetry number or entropy of conformers, so values are for one bond. Changes of conformer and of hydrogen bonds, the moves of protons away from an intermediate's centre or within the reactants' and products' complexes, and a metal's uptake of water are all taken to be fast.", "barriers_and_rates": "The barrier is the largest rise in free energy along the path, from the separate reactants, their complex, or any intermediate that is reached before that rise's top. B3LYP-D4, with estimated thermal terms, judges which minima off the path are so reached. But where such a minimum seemed deep enough to raise the barrier, and its way in lay within about 30 kJ/mol of that top, ωB97M-V at 25 °C settles it for all methods. Every method's barrier is along the path that is lowest by ωB97M-V, which needn't be its own lowest. Rates are Eyring's, with no tunnelling or recrossing. The continuum is that of pure water at 25 °C at every temperature, which is a rough stand-in for a hot or concentrated bath, and its own entropy is counted in the energy. Bringing molecules together costs a gas's entropy here, so a barrier from the separate reactants probably grows too fast with temperature, by roughly 15 kJ/mol in 100 K, and these rates give no reliable activation energy."}, "known_errors": "These calculations missed their check against measurements, in every method. On 31 measured rates of molecules in water, ωB97M-V's barriers are 13 kJ/mol (17%) off on average, which is over a hundredfold in rate. It orders 49 of 53 clearly different pairs of molecules' rates rightly, but its differences are about as far off as the measured ones are large. Against 19 etch rates of Si, Ge and their compounds, each taken as one site's barrier, it's 27 kJ/mol (30%) off, and orders only 16 of 21 clear pairs rightly, so it doesn't predict selectivities. Its 22 activation energies are 30 kJ/mol (51%) too low on average. No molecule tested an oxidation, fluoride's attack on Si, or any bond of Si or Ge but Si–O, and nothing tested HfO₂, ZrO₂, a low-k film or any III–V compound but AlN. For Si–Si and Si–H bonds, ωB97M-V's barriers are 4 kJ/mol (5%) off on average against five etch rates of silicon, in baths with no oxidant. In our own tests, three new searches in place of the one, with an earlier and less thorough way of following them up, moved 102 barriers by 4 kJ/mol (6%) on average, 13 of them by over 10, and by at most 26. Converging and vibrating the structures again in a triple-zeta basis on every atom moved 21 smaller cases' barriers by 1.2 kJ/mol (1.4%) on average, and by at most 4. The forces leave out the grid's response. Adding it, on a finer grid, moved 34 structures' free energies by 0.3 kJ/mol on average (0.4% of a typical barrier), and by at most 3.", "separate_reactants": {"about": "The zero of every level is the cluster alone at 1 mol/L, and the etchant together with its waters at 7.9 mol/L, which is pure water's 55.3 shared among such clusters, each in the continuum.", "cluster": {"centre": "Si2", "centre's_charge": 1.56, "centre's_neighbours": [{"atoms": "Si2–Si5", "group": "SiH₃, which leaves", "length_ang": 2.341, "bond_order": 0.9, "charge": 0.3}, {"atoms": "Si2–O1", "group": "OH", "length_ang": 1.649, "bond_order": 0.74, "charge": -0.91, "hydrogen_bonds_accepted": 0, "angle_from_the_leaving_atom": 114}, {"atoms": "Si2–O3", "group": "OH", "length_ang": 1.648, "bond_order": 0.76, "charge": -0.91, "hydrogen_bonds_accepted": 0, "angle_from_the_leaving_atom": 105}, {"atoms": "Si2–O4", "group": "OH", "length_ang": 1.649, "bond_order": 0.74, "charge": -0.91, "hydrogen_bonds_accepted": 0, "angle_from_the_leaving_atom": 114}], "highest_filled_eV": -10.131, "lowest_empty_eV": 0.69}, "etchant_with_its_waters": {"molecules": "7 H₂O", "highest_filled_eV": -11.264}}, "mechanism": "associative: the centre takes a new group, and the bond breaks afterwards", "lowest_path_found": [{"point": "the reactants' complex", "molecules": "Si₂H₆O₃ + 7 H₂O", "free_energy_at_25_C_kJ_per_mol": {"ωB97M-V": 10.4, "PBE0-D3(BJ)": 3.6, "r²SCAN-D4": 3.7, "LC-ωPBE-D3(BJ)": 10.8, "ωB97M-V in C-PCM": 7.1}, "energy_without_thermal_terms_by_ωB97M-V_kJ_per_mol": -50.0, "centre": "Si2", "centre's_charge": 1.52, "centre's_neighbours": [{"atoms": "Si2–Si5", "group": "SiH₃, which leaves", "length_ang": 2.338, "bond_order": 0.92, "charge": 0.32}, {"atoms": "Si2–O1", "group": "OH", "length_ang": 1.652, "bond_order": 0.74, "charge": -0.9, "hydrogen_bonds_accepted": 1, "angle_from_the_leaving_atom": 108}, {"atoms": "Si2–O3", "group": "OH", "length_ang": 1.638, "bond_order": 0.8, "charge": -0.93, "hydrogen_bonds_accepted": 0, "angle_from_the_leaving_atom": 109}, {"atoms": "Si2–O4", "group": "OH", "length_ang": 1.653, "bond_order": 0.71, "charge": -0.91, "hydrogen_bonds_accepted": 1, "angle_from_the_leaving_atom": 111}]}, {"point": "saddle 1", "what": "Between the two ends of its descents, Si2–O10 forms and H28 moves from O10 to O6.", "unstable_mode_per_cm": "383i", "that_mode_mostly_changes": ["O10–H28", "O6–H28"], "free_energy_at_25_C_kJ_per_mol": {"ωB97M-V": 73.7, "PBE0-D3(BJ)": 67.6, "r²SCAN-D4": 60.9, "LC-ωPBE-D3(BJ)": 70.9, "ωB97M-V in C-PCM": 79.2}, "energy_without_thermal_terms_by_ωB97M-V_kJ_per_mol": 17.6, "note": "By ωB97M-V, with the thermal terms, it lies under a neighbouring minimum, and so is no barrier from that side.", "centre": "Si2", "centre's_charge": 1.53, "centre's_neighbours": [{"atoms": "Si2–Si5", "group": "SiH₃, which leaves", "length_ang": 2.358, "bond_order": 0.86, "charge": 0.24}, {"atoms": "Si2–O1", "group": "OH", "length_ang": 1.699, "bond_order": 0.67, "charge": -0.88, "hydrogen_bonds_accepted": 1, "angle_from_the_leaving_atom": 120}, {"atoms": "Si2–O3", "group": "OH", "length_ang": 1.757, "bond_order": 0.59, "charge": -0.96, "hydrogen_bonds_accepted": 0, "angle_from_the_leaving_atom": 95}, {"atoms": "Si2–O4", "group": "OH", "length_ang": 1.693, "bond_order": 0.67, "charge": -0.88, "hydrogen_bonds_accepted": 1, "angle_from_the_leaving_atom": 121}, {"atoms": "Si2–O10", "group": "OH", "length_ang": 1.883, "bond_order": 0.42, "charge": -0.78, "hydrogen_bonds_accepted": 2, "angle_from_the_leaving_atom": 89}], "other_changing_bonds": [{"atoms": "O6–H28", "length_ang": 1.151, "bond_order": 0.48}, {"atoms": "O10–H28", "length_ang": 1.277, "bond_order": 0.36}]}, {"point": "intermediate 1", "what": "an adduct", "molecules": "Si₂H₇O₄⁻ + H₃O⁺ + 5 H₂O", "free_energy_at_25_C_kJ_per_mol": {"ωB97M-V": 80.4, "PBE0-D3(BJ)": 71.1, "r²SCAN-D4": 62.7, "LC-ωPBE-D3(BJ)": 78.8, "ωB97M-V in C-PCM": 83.4}, "energy_without_thermal_terms_by_ωB97M-V_kJ_per_mol": 11.7, "centre": "Si2", "centre's_charge": 1.53, "centre's_neighbours": [{"atoms": "Si2–Si5", "group": "SiH₃, which leaves", "length_ang": 2.367, "bond_order": 0.86, "charge": 0.24}, {"atoms": "Si2–O1", "group": "OH", "length_ang": 1.787, "bond_order": 0.54, "charge": -0.91, "hydrogen_bonds_accepted": 1, "angle_from_the_leaving_atom": 94}, {"atoms": "Si2–O3", "group": "OH", "length_ang": 1.703, "bond_order": 0.66, "charge": -0.88, "hydrogen_bonds_accepted": 1, "angle_from_the_leaving_atom": 119}, {"atoms": "Si2–O4", "group": "OH", "length_ang": 1.804, "bond_order": 0.52, "charge": -0.9, "hydrogen_bonds_accepted": 1, "angle_from_the_leaving_atom": 89}, {"atoms": "Si2–O12", "group": "OH", "length_ang": 1.706, "bond_order": 0.66, "charge": -0.88, "hydrogen_bonds_accepted": 1, "angle_from_the_leaving_atom": 121}]}, {"point": "saddle 2", "what": "Between the two ends of its descents, Si2–Si5 breaks and H31 moves from O12 to Si5.", "unstable_mode_per_cm": "129i", "that_mode_mostly_changes": ["Si2–Si5"], "free_energy_at_25_C_kJ_per_mol": {"ωB97M-V": 90.9, "PBE0-D3(BJ)": 83.8, "r²SCAN-D4": 82.0, "LC-ωPBE-D3(BJ)": 100.8, "ωB97M-V in C-PCM": 95.0}, "energy_without_thermal_terms_by_ωB97M-V_kJ_per_mol": 37.9, "centre": "Si2", "centre's_charge": 1.82, "centre's_neighbours": [{"atoms": "Si2–Si5", "group": "SiH₃, which leaves", "length_ang": 3.083, "bond_order": 0.33, "charge": -0.21}, {"atoms": "Si2–O1", "group": "OH", "length_ang": 1.661, "bond_order": 0.71, "charge": -0.87, "hydrogen_bonds_accepted": 1, "angle_from_the_leaving_atom": 83}, {"atoms": "Si2–O3", "group": "OH", "length_ang": 1.651, "bond_order": 0.75, "charge": -0.9, "hydrogen_bonds_accepted": 0, "angle_from_the_leaving_atom": 83}, {"atoms": "Si2–O4", "group": "OH", "length_ang": 1.686, "bond_order": 0.64, "charge": -0.87, "hydrogen_bonds_accepted": 1, "angle_from_the_leaving_atom": 177}, {"atoms": "Si2–O12", "group": "OH", "length_ang": 1.67, "bond_order": 0.68, "charge": -0.85, "hydrogen_bonds_accepted": 2, "angle_from_the_leaving_atom": 82}]}, {"point": "the products' complex", "molecules": "SiH₄O₄ + SiH₄ + 6 H₂O", "free_energy_at_25_C_kJ_per_mol": {"ωB97M-V": -106.7, "PBE0-D3(BJ)": -89.7, "r²SCAN-D4": -105.6, "LC-ωPBE-D3(BJ)": -92.8, "ωB97M-V in C-PCM": -107.8}, "energy_without_thermal_terms_by_ωB97M-V_kJ_per_mol": -159.4, "centre": "Si2", "centre's_charge": 1.94, "centre's_neighbours": [{"atoms": "Si2–Si5", "group": "SiH₄, which leaves", "length_ang": 4.301, "bond_order": 0, "charge": 0.57}, {"atoms": "Si2–O1", "group": "OH", "length_ang": 1.63, "bond_order": 0.77, "charge": -0.94, "hydrogen_bonds_accepted": 0}, {"atoms": "Si2–O3", "group": "OH", "length_ang": 1.64, "bond_order": 0.74, "charge": -0.92, "hydrogen_bonds_accepted": 0}, {"atoms": "Si2–O4", "group": "OH", "length_ang": 1.645, "bond_order": 0.73, "charge": -0.91, "hydrogen_bonds_accepted": 1}, {"atoms": "Si2–O7", "group": "OH", "length_ang": 1.628, "bond_order": 0.77, "charge": -0.94, "hydrogen_bonds_accepted": 0}]}], "barrier": {"at_25_C_kJ_per_mol": {"ωB97M-V": 90.9, "PBE0-D3(BJ)": 83.8, "r²SCAN-D4": 82.0, "LC-ωPBE-D3(BJ)": 100.8, "ωB97M-V in C-PCM": 95.0}, "range_over_the_methods_kJ_per_mol": 18.8, "that_range_as_percent_of_ωB97M-V's_barrier": 21, "by_ωB97M-V_it_runs": "from the separate reactants to saddle 2", "its_parts_by_ωB97M-V_kJ_per_mol": {"energy_in_a_vacuum": 35.9, "the_continuum": 2.0, "zero_point_energy": 4.2, "thermal_enthalpy": -2.3, "minus_T_times_entropy": 51.0}, "the_same_rise_by_the_structures'_B3LYP-D4_kJ_per_mol": 95.8}, "rates": [{"celsius": 25, "barrier_by_ωB97M-V_kJ_per_mol": 90.9, "log10_of_the_rate_per_second_in_pure_water": {"ωB97M-V": -3.1, "PBE0-D3(BJ)": -1.9, "r²SCAN-D4": -1.6, "LC-ωPBE-D3(BJ)": -4.9, "ωB97M-V in C-PCM": -3.8}}, {"celsius": 80, "barrier_by_ωB97M-V_kJ_per_mol": 101.0, "log10_of_the_rate_per_second_in_pure_water": {"ωB97M-V": -2.1, "PBE0-D3(BJ)": -1.0, "r²SCAN-D4": -0.8, "LC-ωPBE-D3(BJ)": -3.5, "ωB97M-V in C-PCM": -2.7}}, {"celsius": 160, "barrier_by_ωB97M-V_kJ_per_mol": 116.0, "log10_of_the_rate_per_second_in_pure_water": {"ωB97M-V": -1.0, "PBE0-D3(BJ)": -0.2, "r²SCAN-D4": 0.0, "LC-ωPBE-D3(BJ)": -2.2, "ωB97M-V in C-PCM": -1.5}}], "another_path": {"mechanism": "associative: the centre takes a new group, and the bond breaks afterwards", "points": ["the reactants' complex", {"point": "saddle 3", "what": "Between the two ends of its descents, Si2–O10 forms.", "unstable_mode_per_cm": "86i", "that_mode_mostly_changes": ["Si2–O10"], "free_energy_at_25_C_kJ_per_mol": {"ωB97M-V": 50.3, "PBE0-D3(BJ)": 56.1, "r²SCAN-D4": 52.0, "LC-ωPBE-D3(BJ)": 54.3, "ωB97M-V in C-PCM": 51.5}, "energy_without_thermal_terms_by_ωB97M-V_kJ_per_mol": -2.4, "note": "By ωB97M-V, with the thermal terms, it lies under a neighbouring minimum, and so is no barrier from that side.", "centre": "Si2", "centre's_charge": 1.52, "centre's_neighbours": [{"atoms": "Si2–Si5", "group": "SiH₃, which leaves", "length_ang": 2.333, "bond_order": 0.9, "charge": 0.31}, {"atoms": "Si2–O1", "group": "OH", "length_ang": 1.677, "bond_order": 0.69, "charge": -0.87, "hydrogen_bonds_accepted": 1, "angle_from_the_leaving_atom": 116}, {"atoms": "Si2–O3", "group": "OH", "length_ang": 1.697, "bond_order": 0.67, "charge": -0.94, "hydrogen_bonds_accepted": 0, "angle_from_the_leaving_atom": 105}, {"atoms": "Si2–O4", "group": "OH", "length_ang": 1.669, "bond_order": 0.7, "charge": -0.88, "hydrogen_bonds_accepted": 1, "angle_from_the_leaving_atom": 118}, {"atoms": "Si2–O10", "group": "OH₂", "length_ang": 2.269, "bond_order": 0.2, "charge": -0.75, "hydrogen_bonds_accepted": 0, "angle_from_the_leaving_atom": 79}]}, {"point": "intermediate 2", "what": "an adduct", "molecules": "Si₂H₈O₄ + 6 H₂O", "free_energy_at_25_C_kJ_per_mol": {"ωB97M-V": 56.9, "PBE0-D3(BJ)": 58.4, "r²SCAN-D4": 55.1, "LC-ωPBE-D3(BJ)": 59.7, "ωB97M-V in C-PCM": 59.9}, "energy_without_thermal_terms_by_ωB97M-V_kJ_per_mol": -4.4, "centre": "Si2", "centre's_charge": 1.52, "centre's_neighbours": [{"atoms": "Si2–Si5", "group": "SiH₃, which leaves", "length_ang": 2.354, "bond_order": 0.88, "charge": 0.28}, {"atoms": "Si2–O1", "group": "OH", "length_ang": 1.687, "bond_order": 0.68, "charge": -0.88, "hydrogen_bonds_accepted": 1, "angle_from_the_leaving_atom": 118}, {"atoms": "Si2–O3", "group": "OH", "length_ang": 1.729, "bond_order": 0.62, "charge": -0.95, "hydrogen_bonds_accepted": 0, "angle_from_the_leaving_atom": 99}, {"atoms": "Si2–O4", "group": "OH", "length_ang": 1.684, "bond_order": 0.68, "charge": -0.87, "hydrogen_bonds_accepted": 1, "angle_from_the_leaving_atom": 122}, {"atoms": "Si2–O11", "group": "OH₂", "length_ang": 2.022, "bond_order": 0.33, "charge": -0.72, "hydrogen_bonds_accepted": 0, "angle_from_the_leaving_atom": 84}]}, {"point": "saddle 4", "what": "Between the two ends of its descents, Si2–Si5 breaks and H15 moves from O4 to O8.", "unstable_mode_per_cm": "143i", "that_mode_mostly_changes": ["Si2–Si5"], "free_energy_at_25_C_kJ_per_mol": {"ωB97M-V": 91.3, "PBE0-D3(BJ)": 84.8, "r²SCAN-D4": 81.4, "LC-ωPBE-D3(BJ)": 103.0, "ωB97M-V in C-PCM": 96.2}, "energy_without_thermal_terms_by_ωB97M-V_kJ_per_mol": 32.5, "centre": "Si2", "centre's_charge": 1.79, "centre's_neighbours": [{"atoms": "Si2–Si5", "group": "SiH₃, which leaves", "length_ang": 3.023, "bond_order": 0.37, "charge": -0.18}, {"atoms": "Si2–O1", "group": "OH", "length_ang": 1.669, "bond_order": 0.7, "charge": -0.87, "hydrogen_bonds_accepted": 1, "angle_from_the_leaving_atom": 83}, {"atoms": "Si2–O3", "group": "OH", "length_ang": 1.668, "bond_order": 0.71, "charge": -0.87, "hydrogen_bonds_accepted": 1, "angle_from_the_leaving_atom": 83}, {"atoms": "Si2–O4", "group": "OH", "length_ang": 1.687, "bond_order": 0.64, "charge": -0.88, "hydrogen_bonds_accepted": 1, "angle_from_the_leaving_atom": 178}, {"atoms": "Si2–O12", "group": "OH", "length_ang": 1.667, "bond_order": 0.71, "charge": -0.87, "hydrogen_bonds_accepted": 1, "angle_from_the_leaving_atom": 84}], "other_changing_bonds": [{"atoms": "O4–H15", "length_ang": 1.491, "bond_order": 0.2}, {"atoms": "O8–H15", "length_ang": 1.04, "bond_order": 0.63}]}, {"point": "intermediate 3", "what": "an intermediate with the bond broken and a new group on the centre", "molecules": "SiH₄O₄ + SiH₃⁻ + H₃O⁺ + 5 H₂O", "free_energy_at_25_C_kJ_per_mol": {"ωB97M-V": 58.8, "PBE0-D3(BJ)": 49.1, "r²SCAN-D4": 44.2, "LC-ωPBE-D3(BJ)": 71.5, "ωB97M-V in C-PCM": 68.6}, "energy_without_thermal_terms_by_ωB97M-V_kJ_per_mol": 5.1, "centre": "Si2", "centre's_charge": 1.94, "centre's_neighbours": [{"atoms": "Si2–Si5", "group": "SiH₃, which leaves", "length_ang": 4.487, "bond_order": 0, "charge": -0.25}, {"atoms": "Si2–O1", "group": "OH", "length_ang": 1.633, "bond_order": 0.77, "charge": -0.92, "hydrogen_bonds_accepted": 0, "angle_from_the_leaving_atom": 39}, {"atoms": "Si2–O3", "group": "OH", "length_ang": 1.633, "bond_order": 0.76, "charge": -0.91, "hydrogen_bonds_accepted": 0, "angle_from_the_leaving_atom": 149}, {"atoms": "Si2–O4", "group": "OH", "length_ang": 1.642, "bond_order": 0.73, "charge": -0.91, "hydrogen_bonds_accepted": 1, "angle_from_the_leaving_atom": 91}, {"atoms": "Si2–O7", "group": "OH", "length_ang": 1.639, "bond_order": 0.73, "charge": -0.91, "hydrogen_bonds_accepted": 1, "angle_from_the_leaving_atom": 90}]}, {"point": "saddle 5", "what": "Between the two ends of its descents, H13 moves from O1 to Si5.", "unstable_mode_per_cm": "1105i", "that_mode_mostly_changes": ["O1–H13", "Si5–H13"], "free_energy_at_25_C_kJ_per_mol": {"ωB97M-V": 74.4, "PBE0-D3(BJ)": 65.3, "r²SCAN-D4": 52.6, "LC-ωPBE-D3(BJ)": 86.3, "ωB97M-V in C-PCM": 90.1}, "energy_without_thermal_terms_by_ωB97M-V_kJ_per_mol": 23.3, "centre": "Si2", "centre's_charge": 1.91, "centre's_neighbours": [{"atoms": "Si2–Si5", "group": "SiH₃, which leaves", "length_ang": 4.073, "bond_order": 0, "charge": -0.01}, {"atoms": "Si2–O1", "group": "OH", "length_ang": 1.597, "bond_order": 0.91, "charge": -1.03, "hydrogen_bonds_accepted": 0, "angle_from_the_leaving_atom": 42}, {"atoms": "Si2–O3", "group": "OH", "length_ang": 1.646, "bond_order": 0.74, "charge": -0.92, "hydrogen_bonds_accepted": 0, "angle_from_the_leaving_atom": 155}, {"atoms": "Si2–O4", "group": "OH", "length_ang": 1.644, "bond_order": 0.71, "charge": -0.91, "hydrogen_bonds_accepted": 1, "angle_from_the_leaving_atom": 90}, {"atoms": "Si2–O7", "group": "OH", "length_ang": 1.673, "bond_order": 0.65, "charge": -0.87, "hydrogen_bonds_accepted": 2, "angle_from_the_leaving_atom": 89}], "other_changing_bonds": [{"atoms": "O1–H13", "length_ang": 1.225, "bond_order": 0.4}, {"atoms": "Si5–H13", "length_ang": 1.852, "bond_order": 0.54}]}, "the products' complex"], "barrier_at_25_C_kJ_per_mol": {"ωB97M-V": 91.3, "PBE0-D3(BJ)": 84.8, "r²SCAN-D4": 81.4, "LC-ωPBE-D3(BJ)": 103.0, "ωB97M-V in C-PCM": 96.2}}, "net_reaction": {"about": "That bond's reaction with the neutral reagent, between separate molecules in the continuum with no explicit water, each at 1 mol/L but for water, which is pure. Against eight measured equilibria, ωB97M-V's net reactions are 28 kJ/mol (109%) too favourable for the four in which HF replaces a borate's OH, and 6 (47%) off on average for the rest.", "smiles": "O + O[Si](O)(O)[SiH3] >> O[Si](O)(O)O + [SiH4]", "free_energy_at_25_C_kJ_per_mol": {"ωB97M-V": -129.6, "PBE0-D3(BJ)": -109.9, "r²SCAN-D4": -124.5, "LC-ωPBE-D3(BJ)": -115.9, "CCSD(T)": -125.7, "ωB97M-V in C-PCM": -133.7}, "energy_without_thermal_terms_by_ωB97M-V_kJ_per_mol": -115.5}, "other_saddles_or_held_points": {"about": "These are the structures' own B3LYP-D4 energies, with no thermal terms, above the reactants' complex. None is on the paths above.", "list": [{"between": ["the products' complex", "intermediate 2"], "is_a_saddle": true, "energy_kJ_per_mol": 102.3, "changing_bonds_ang": ["Si–Si 3.02", "O–H 1.50", "O–H 1.04"]}, {"between": ["intermediate 3", "intermediate 1"], "is_a_saddle": true, "energy_kJ_per_mol": 108.7, "changing_bonds_ang": ["Si–Si 2.94"]}]}, "starts_in_the_search": 8583, "series": ["Si–SiH₃, with OH or SiH₃ on the centre, in which what changes is the number of SiH₃ groups on the centre", "Si–SiH₃, with H or OH on the centre, in which what changes is the number of OH groups on the centre", "Si–SiH₃, with OH or F on the centre, in which what changes is the number of F groups on the centre", "M(OH)₃–M′H₃, in which what changes is the elements M and M′", "Si(OH)₃ bound to a larger piece of Si or SiGe, in which what changes is the group that leaves", "Si(OH)₃ bound to a substituted Si, in which what changes is the group that leaves", "Si(OH)₃ bound to a dopant, in which what changes is the group that leaves", "Si(OH)₃–SiH₃ with each etchant"], "structures_ang": {"the separate cluster": ["O -1.732 -1.015 0.006", "Si -0.203 -0.495 -0.323", "O 0.936 -1.598 0.124", "O -0.298 -0.325 -1.960", "Si 0.374 1.481 0.791", "H -1.951 -1.254 0.920", "H 0.886 -2.505 -0.220", "H 0.492 -0.037 -2.441", "H 0.319 1.281 2.263", "H -0.574 2.564 0.421", "H 1.750 1.904 0.418"], "the reactants' complex": ["O 0.354 1.534 -0.977", "Si 0.428 -0.005 -1.576", "O -1.029 -0.532 -2.109", "O 0.938 -1.031 -0.385", "Si 1.926 -0.001 -3.372", "O -0.422 -3.285 0.365", "O -3.024 -0.284 -0.293", "O 2.470 2.447 0.565", "O 1.979 0.092 1.818", "O -0.668 0.433 2.711", "O -1.768 1.953 0.605", "O -2.186 -1.712 1.808", "H -0.423 1.775 -0.400", "H -1.804 -0.502 -1.488", "H 1.381 -0.657 0.425", "H 1.445 0.872 -4.476", "H 2.106 -1.378 -3.905", "H 3.251 0.501 -2.921", "H 0.185 -3.845 0.873", "H 0.125 -2.520 0.064", "H -2.812 -0.872 0.489", "H -3.954 -0.437 -0.515", "H 3.281 2.494 0.037", "H 1.759 2.213 -0.077", "H 2.715 -0.313 2.301", "H 2.310 0.959 1.468", "H 0.273 0.308 2.462", "H -1.019 1.070 2.053", "H -2.404 1.272 0.271", "H -2.245 2.797 0.616", "H -1.562 -2.340 1.372", "H -1.610 -1.007 2.191"], "saddle 1": ["O 0.668 1.720 -1.566", "Si -0.825 0.954 -1.301", "O -1.774 2.186 -2.119", "O -1.657 1.263 0.141", "Si -1.504 -0.797 -2.727", "O 0.991 0.303 1.918", "O -3.223 -0.584 1.469", "O 0.304 -1.891 3.218", "O 3.174 0.708 -1.252", "O 0.123 -0.301 -0.267", "O 3.545 0.630 1.425", "O -1.207 -2.433 1.016", "H 0.827 -0.512 2.487", "H -1.634 2.253 -3.074", "H -2.290 1.988 0.033", "H -1.791 -0.333 -4.116", "H -2.772 -1.399 -2.217", "H -0.523 -1.915 -2.838", "H 0.864 -0.702 -0.748", "H -2.660 0.095 1.025", "H 2.279 1.108 -1.398", "H -3.271 -0.303 2.395", "H 1.006 -2.550 3.331", "H -0.253 -2.221 2.463", "H 3.487 0.713 0.436", "H 3.786 1.247 -1.775", "H 0.601 2.530 -2.092", "H 0.581 0.045 0.874", "H 1.988 0.426 1.815", "H 3.888 1.482 1.736", "H -2.018 -1.921 1.244", "H -0.711 -1.790 0.462"], "intermediate 1": ["O 0.391 2.478 0.772", "Si 1.002 1.227 -0.348", "O 1.112 0.114 0.937", "O 1.526 -0.085 -1.469", "Si 2.916 2.470 -0.974", "O -1.931 -0.936 -1.452", "O 0.385 -2.475 -1.650", "O -1.126 -0.192 2.454", "O -0.371 -3.639 0.676", "O -2.047 2.310 1.866", "O -2.226 -1.854 0.919", "O -0.462 1.358 -1.215", "H -1.230 -1.570 -1.723", "H 1.435 -0.759 0.668", "H 1.533 0.191 -2.397", "H 4.174 1.745 -0.617", "H 3.044 3.834 -0.380", "H 2.972 2.657 -2.457", "H -2.116 2.952 2.589", "H -2.175 -1.435 -0.026", "H 0.876 -1.602 -1.570", "H 0.798 -2.954 -2.383", "H -1.568 0.689 2.360", "H -0.263 -0.072 1.979", "H -0.014 -3.312 -0.192", "H -0.666 -4.548 0.513", "H 1.020 2.733 1.462", "H -1.143 2.457 1.466", "H -1.556 -2.625 0.885", "H -1.812 -1.150 1.580", "H -1.445 -0.074 -1.386", "H -1.036 2.066 -0.888"], "saddle 2": ["O 0.421 2.240 -0.313", "Si -0.480 1.098 -1.115", "O -1.482 1.611 -2.323", "O -1.650 0.818 0.066", "Si 1.700 1.452 -3.267", "O -1.930 -3.030 1.536", "O 0.709 -0.248 3.092", "O -1.507 -2.747 -1.111", "O 0.944 2.370 2.404", "O -1.631 -0.584 2.240", "O 1.628 -1.654 0.956", "O 0.092 -0.471 -1.124", "H 1.181 2.568 -0.820", "H -1.022 1.868 -3.137", "H -2.296 1.527 0.202", "H 2.525 0.246 -3.679", "H 2.825 2.428 -2.975", "H 1.289 1.950 -4.640", "H -1.228 -3.602 1.884", "H -1.780 -2.994 0.551", "H -0.670 -0.453 2.648", "H 1.181 -0.745 2.376", "H 0.872 0.710 2.891", "H -2.328 -2.559 -1.591", "H 0.767 2.352 1.434", "H 1.826 2.762 2.491", "H -1.738 -1.577 1.991", "H -1.640 -0.054 1.374", "H 1.088 -1.237 0.251", "H 2.546 -1.527 0.672", "H 0.771 -0.600 -1.808", "H -0.986 -1.914 -1.158"], "the products' complex": ["O 0.859 0.113 -2.054", "Si 0.617 -1.390 -1.473", "O 1.204 -2.455 -2.574", "O 1.338 -1.550 -0.003", "Si -2.186 1.602 -2.770", "O -0.091 -2.084 2.268", "O -0.943 -1.840 -1.340", "O 0.881 2.124 -0.273", "O -0.955 1.560 1.591", "O -2.138 -0.907 0.912", "O 0.952 0.337 3.239", "O 2.686 0.544 1.010", "H 0.840 0.889 -1.435", "H 2.100 -2.308 -2.913", "H 3.636 0.688 0.880", "H -2.197 1.202 -1.346", "H -3.461 2.298 -3.087", "H -2.064 0.406 -3.637", "H -0.021 -2.991 2.599", "H 0.462 -2.044 1.449", "H 0.137 1.996 0.381", "H -1.458 -1.495 -0.568", "H -1.059 2.529 -3.029", "H 0.850 3.049 -0.559", "H -0.324 1.194 2.256", "H -1.469 0.774 1.302", "H -3.058 -1.135 1.117", "H -1.577 -1.425 1.539", "H 0.611 -0.567 3.068", "H 1.682 0.434 2.591", "H 1.927 -0.820 0.329", "H 2.222 1.271 0.529"], "saddle 3": ["O 0.292 1.691 -1.438", "Si -1.281 1.113 -1.489", "O -2.068 2.374 -2.307", "O -2.127 1.252 -0.057", "Si -1.643 -0.777 -2.807", "O 1.730 0.497 2.376", "O -0.903 1.540 2.476", "O 0.749 -1.981 3.044", "O 2.569 0.859 -0.201", "O -0.304 -0.495 -0.222", "O 2.062 -1.746 -0.890", "O -1.567 -2.079 1.590", "H 1.168 -1.123 2.786", "H -1.915 2.447 -3.260", "H -2.842 1.906 -0.094", "H -2.317 -0.454 -4.098", "H -2.508 -1.747 -2.085", "H -0.360 -1.455 -3.134", "H 0.473 -1.024 -0.516", "H -1.280 1.409 1.581", "H 1.767 1.214 -0.661", "H 0.011 1.188 2.421", "H 1.365 -2.665 2.742", "H -0.773 -2.077 2.182", "H 2.162 -1.906 -1.841", "H 3.297 1.460 -0.420", "H 0.400 2.555 -1.866", "H 2.107 0.652 1.473", "H 2.359 0.894 2.996", "H 2.467 -0.862 -0.733", "H -2.246 -1.588 2.077", "H -0.844 -1.072 0.375"], "intermediate 2": ["O 0.085 2.549 0.406", "Si 0.718 1.301 1.348", "O 2.015 2.198 2.058", "O 1.776 0.242 0.576", "Si -0.428 0.695 3.313", "O 1.128 -1.358 -3.034", "O 1.544 -2.243 -0.456", "O -2.722 -1.982 -1.403", "O -1.008 0.145 -2.197", "O -0.654 2.851 -2.241", "O -0.735 0.226 0.442", "O -0.886 -2.454 0.730", "H 0.572 3.377 0.540", "H 1.772 2.837 2.743", "H 2.705 0.436 0.778", "H 0.264 1.162 4.546", "H -0.579 -0.783 3.420", "H -1.801 1.274 3.330", "H 0.841 -2.085 -3.606", "H 1.325 -1.778 -2.162", "H 1.681 -1.347 -0.050", "H 2.337 -2.758 -0.240", "H -2.178 -2.253 -0.637", "H -2.249 -1.199 -1.750", "H -0.909 1.103 -2.410", "H -0.226 -0.326 -2.577", "H -0.434 2.772 -1.283", "H -1.477 3.362 -2.271", "H -0.794 -0.740 0.671", "H -0.798 0.245 -0.562", "H 0.023 -2.601 0.371", "H -0.907 -2.867 1.606"], "saddle 4": ["O 1.176 0.408 0.085", "Si 0.201 -0.180 -1.136", "O -0.361 0.906 -2.269", "O -1.222 -0.311 -0.239", "Si 2.742 -0.027 -2.767", "O 0.180 -3.674 0.549", "O -0.445 -0.771 3.655", "O -1.442 -1.994 1.639", "O 0.214 1.530 2.377", "O -2.126 1.957 0.908", "O -1.450 3.332 -1.400", "O 0.287 -1.805 -1.498", "H 2.091 0.593 -0.177", "H 0.299 1.134 -2.943", "H -1.383 -1.296 0.869", "H 3.976 0.494 -2.054", "H 2.760 0.864 -3.993", "H 3.310 -1.299 -3.366", "H 0.258 -3.111 -0.257", "H -0.232 -4.501 0.251", "H -1.932 2.575 0.165", "H -0.190 0.115 3.285", "H -1.112 -0.588 4.335", "H -1.045 -1.542 2.475", "H 0.657 1.175 1.567", "H 0.834 2.165 2.767", "H -1.353 2.018 1.509", "H -1.599 0.530 0.139", "H -2.209 3.575 -1.951", "H -1.103 2.499 -1.793", "H 1.041 -2.025 -2.069", "H -0.821 -2.744 1.335"], "intermediate 3": ["O 0.502 -0.294 -2.692", "Si 1.032 -1.242 -1.472", "O 1.946 -2.465 -2.050", "O 1.933 -0.361 -0.420", "Si -1.622 2.292 -2.249", "O 2.507 -1.186 2.145", "O -0.202 -2.017 -0.724", "O 0.054 -2.361 2.048", "O -1.464 -0.347 2.193", "O -2.473 -0.579 -0.228", "O -0.005 1.743 2.313", "O 1.026 2.145 -0.179", "H 0.014 0.548 -2.474", "H 2.832 -2.266 -2.386", "H 1.605 2.905 -0.356", "H -2.890 1.638 -1.692", "H -1.985 3.723 -1.888", "H -2.053 2.314 -3.706", "H 3.281 -1.770 2.152", "H 2.409 -0.895 1.207", "H 0.002 -2.458 1.071", "H -1.057 -1.530 -0.621", "H 0.973 -2.017 2.198", "H -0.831 -1.182 2.198", "H -0.868 0.496 2.237", "H -1.912 -0.359 1.290", "H -2.557 0.239 -0.764", "H -3.336 -1.020 -0.284", "H 0.748 1.593 2.906", "H 0.393 1.934 1.425", "H 1.689 0.599 -0.317", "H 0.310 2.181 -0.879"], "saddle 5": ["O 0.450 -0.361 -3.027", "Si 0.844 -1.112 -1.674", "O 1.862 -2.385 -1.903", "O 1.540 -0.149 -0.537", "Si -1.514 1.999 -2.837", "O 2.239 -0.981 1.951", "O -0.476 -1.776 -0.889", "O -0.077 -2.491 1.823", "O -1.385 -0.423 2.575", "O -2.374 -0.038 0.230", "O 0.624 1.132 2.775", "O 0.517 2.250 0.225", "H -0.337 0.577 -2.982", "H 2.605 -2.266 -2.512", "H 1.040 3.037 0.002", "H -1.843 2.327 -1.381", "H -1.100 3.372 -3.315", "H -2.915 1.903 -3.396", "H 3.177 -1.191 2.075", "H 2.135 -0.718 1.002", "H -0.228 -2.388 0.857", "H -1.003 -2.416 -1.393", "H 0.835 -2.139 1.955", "H -0.901 -1.310 2.352", "H -0.612 0.257 2.705", "H -1.837 -0.174 1.691", "H -2.248 0.845 -0.158", "H -1.739 -0.622 -0.247", "H 1.327 0.459 2.624", "H 0.591 1.636 1.929", "H 1.159 0.744 -0.342", "H -0.357 2.401 -0.177"]}, "run_times": ["search by a learned potential (OrbMol-v2) plus a model of solvation (32 atoms): 1,134 s on 32 vCPUs (AMD EPYC).", "convergence of saddles, with the descents to their ends, by B3LYP-D4 in C-PCM water, in PySCF, 7 runs (32 atoms): 445 to 2,008 s each on 16 vCPUs (AMD EPYC, Intel Xeon).", "relaxation of the lowest candidates by B3LYP-D4 in C-PCM water, in PySCF, 5 runs (32 atoms): 418 to 584 s each on 16 vCPUs (AMD EPYC).", "vibrations by B3LYP-D4 in C-PCM water, in PySCF, 10 runs (32 atoms): 683 to 1,078 s each on 32 vCPUs (AMD EPYC, Intel Xeon).", "def2-TZVPD single points in PySCF, in four functionals in SMD water, and in ωB97M-V also in C-PCM and a vacuum, 14 runs (32 atoms): 631 to 1,020 s each on 8 vCPUs (AMD EPYC, Intel Xeon).", "search by a learned potential (OrbMol-v2) plus a model of solvation, 2 runs (11 to 21 atoms): 36 to 900 s each on 16 vCPUs (AMD EPYC).", "relaxation of the lowest candidates by B3LYP-D4 in C-PCM water, in PySCF, 5 runs (3 to 21 atoms): 15 to 242 s each on 4 vCPUs (AMD EPYC).", "vibrations by B3LYP-D4 in C-PCM water, in PySCF, 4 runs (3 to 11 atoms): 7 to 167 s each on 4 vCPUs (AMD EPYC).", "vibrations by B3LYP-D4 in C-PCM water, in PySCF (21 atoms): 243 s on 16 vCPUs (AMD EPYC).", "search by a learned potential (OrbMol-v2) plus a model of solvation, 3 runs (3 to 9 atoms): 10 to 208 s each on 4 vCPUs (AMD EPYC).", "def2-TZVPD single points in PySCF, in four functionals in SMD water, and in ωB97M-V also in C-PCM and a vacuum, 5 runs (3 to 21 atoms): 18 to 243 s each on 4 vCPUs (AMD EPYC, Intel Xeon)."]}